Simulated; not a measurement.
{"formula": "Er3Ru4Si12", "space_group": "Cmce", "property": "Mössbauer parameters", "of": {"nucleus": "99Ru"}, "method": {"name": "r²SCAN", "program": "our DFT code", "known_error": "In our tests its isomer shifts missed 11 measured ones by 0.06 mm/s on average, of a range of 1.9."}, "notes": ["The parameters are for atoms at rest. Velocities are for the γ ray of 89.4 keV. The coupling is eQVzz, for the excited level's tabulated quadrupole moment Q of +231 mb (Stone, IAEA, INDC(NDS)-0833, 2021). A site's number counts its element's sites in the structure's order.", "The isomer shift is against Ru metal, from the density at the nucleus by a straight line that is fitted to the measured shifts of 11 sites. Four of those are complex ions, which we calculated in salts of our own choice. We haven't compared this nucleus's calculated couplings with measured ones. Any hyperfine field from the 4f moments of Er is left out.", "Where the asymmetry is near 1, the signs and Vzz's axis say little.", "The remaining notes are on the crystal's structure and ground state.", "Er is calculated as trivalent, with its 4f electrons held in the core, so their moment and levels are left out. Its PAW file is pslibrary's, regenerated with an added f projector that was set by agreement with VASP."], "values": {"sites": {"Ru1": {"isomer_shift_mm_per_s": -0.25, "quadrupole_coupling_mm_per_s": -0.3, "Vzz_1e21_V_per_m2": -3.9, "asymmetry": 0.26, "Vzz_axis": "along a (towards a neighbouring Si)"}, "Ru2": {"isomer_shift_mm_per_s": -0.28, "quadrupole_coupling_mm_per_s": 0.32, "Vzz_1e21_V_per_m2": 4.11, "asymmetry": 0.87, "Vzz_axis": "at 90° to its shortest bond (to Si)"}}, "mean_isomer_shift_mm_per_s": -0.27}, "structure": {"cell": {"a": 18.406, "b": 8.069, "c": 8.073}, "sites": [["Er", "4a", 0, 0, 0], ["Er", "8e", 0.25, 0.2468, 0.25], ["Ru", "8d", 0.1693, 0, 0], ["Ru", "8f", 0, 0.1272, 0.6275], ["Si", "8d", 0.2945, 0, 0], ["Si", "8f", 0, 0.1665, 0.3339], ["Si", "16g", 0.1172, 0.004, 0.7276], ["Si", "16g", 0.1172, 0.2276, 0.5054]], "relaxed_in": "r²SCAN", "starting_structure": "a calculated one from the Materials Project"}, "ground_state": {"method": "r²SCAN", "program": "our DFT code", "energy_above_hull_meV_per_atom": 0, "magnetic_order_without_4f_moments": "none"}, "notes_on_the_results": {"notes": ["By Löwdin's projections, Ru1's d orbitals hold 7.62 electrons, and dxy + dx²−y² − (dxz + dyz)/2 − dz² is −0.10, with z along the axis of Vzz; Ru2's d orbitals hold 7.61 electrons, and dxy + dx²−y² − (dxz + dyz)/2 − dz² is +0.08, with z along the axis of Vzz. These counts move charge from anions to cations, so they compare only between sites with like neighbours, and to about 0.03 electron. A positive imbalance makes Vzz more positive, but uneven p orbitals, which aren't counted, often outweigh it."]}, "run_times": {"this_property": ["Our DFT code, r²SCAN single point with electric field gradients, 2 runs (38 atoms): 21 s (90 k-points) and 38 s (200 k-points) on 16 vCPUs (AMD EPYC).", "Our DFT code, r²SCAN single point (38 atoms, 144 k-points): 48 s on 16 vCPUs (AMD EPYC).", "Together these used 29 vCPU-minutes."]}}